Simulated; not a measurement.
{"formula": "NiV3(PO4)4", "space_group": "Pm", "property": "magnetic ground state among collinear orders", "method": {"name": "r²SCAN+U (U = 2.4 eV on Ni and 1 eV on V)", "program": "dft", "known_error": "On oxides and halides with a U in our tests, it told rightly whether a magnet has a net moment or is an antiferromagnet in 158 of 184, missed measured ordered moments by 0.3 μB on average, and gave an order to 10 of 11 that really have none. Its competing phases and elements may have used any of our builds. Put on one zero, their energies agreed within 0.13 meV per atom in nine of ten, but about one magnetic run in fifty ended in another state."}, "notes": ["The moments are spins alone, and a site's is that within a sphere whose radius is about 0.4 of its atom's shortest bond.", "A label such as V1 counts that element's sites, in the structure's order.", "In our tests on oxides, the gap in r²SCAN with a U missed measured ones by 0.5 eV on average, and was about as often too wide as too narrow."], "caution": "Some of these results are doubtful; see the notes after them.", "values": {"magnetic_order": "ferromagnetic", "kind_of_order_is_decided_in_this_method": true, "net_moment_μB_per_formula_unit": 7.0, "magnetisation_T": 0.3, "site_moments_μB": {"Ni": 1.7, "V1": 1.49, "V2": 0.93, "V3": 1.52}, "list_of_orders": [{"order": "parallel spins", "energy_meV_per_magnetic_atom": 0}, {"order": "Ni opposed to V (spins opposed in none of the V1–V3 pairs at 3.75 Å, none at 3.76 Å, all of the Ni–V2 pairs at 3.77 Å and all of the Ni–V1 pairs at 5.26 Å)", "energy_meV_per_magnetic_atom": 2.3}, {"order": "spins opposed in none of the V1–V3 pairs at 3.75 Å, none at 3.76 Å, none of the Ni–V2 pairs at 3.77 Å and all of the Ni–V1 pairs at 5.26 Å", "energy_meV_per_magnetic_atom": 2.4}, {"order": "spins opposed in all of the V1–V3 pairs at 3.75 Å, none at 3.76 Å, half of the Ni–V2 pairs at 3.77 Å and none of the Ni–V1 pairs at 5.26 Å", "energy_meV_per_magnetic_atom": 5.0}]}, "structure": {"cell": {"a": 4.795, "b": 5.737, "c": 9.833, "beta": 90.39}, "sites": [["Ni", "1a", 0.0184, 0, 0], ["V", "1a", 0.4325, 0, 0.5057], ["V", "1b", 0.5211, 0.5, 0.0506], ["V", "1b", 0.9304, 0.5, 0.5419], ["P", "1a", 0.5409, 0, 0.1831], ["P", "1a", 0.8629, 0, 0.6831], ["P", "1b", 0.0823, 0.5, 0.8709], ["P", "1b", 0.3596, 0.5, 0.3646], ["O", "1a", 0.1712, 0, 0.6515], ["O", "1a", 0.2312, 0, 0.1672], ["O", "1a", 0.6269, 0, 0.3312], ["O", "1a", 0.8024, 0, 0.8317], ["O", "1b", 0.1187, 0.5, 0.7185], ["O", "1b", 0.294, 0.5, 0.2125], ["O", "1b", 0.6698, 0.5, 0.3906], ["O", "1b", 0.7708, 0.5, 0.9013], ["O", "2c", 0.2402, 0.2968, 0.9439], ["O", "2c", 0.2115, 0.2928, 0.4384], ["O", "2c", 0.684, 0.2126, 0.1066], ["O", "2c", 0.713, 0.2073, 0.6058]], "relaxed_in": "r²SCAN+U (U = 2.4 eV on Ni and 1 eV on V)", "starting_structure": "a calculated one from the Materials Project"}, "ground_state": {"method": "r²SCAN+U", "program": "dft", "energy_above_hull_meV_per_atom": 46}, "notes_on_the_results": {"notes": ["By their coarse meshes of k-points, the list's energies can be several meV off.", "This is the lowest state found from 37 collinear starts. The list's distances and energies, per Ni or V atom, are from rougher runs with fewer k-points, on the structure relaxed from parallel spins. The list leaves out further states, from +3.3 up.", "The electrons with a U may settle in several states, and this is the lowest that a search found in this cell."]}}